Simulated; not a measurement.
{"formula": "RuSe2", "space_group": "Pa-3", "property": "point defect", "of": {"defect": "As on Se's site"}, "method": {"name": "HSE06 supercell at one k-point, with the atoms held where r²SCAN left them after a search in PBEsol, and corrected for its size", "program": "VASP 6.6.1, with our DFT code for the band gap and the permittivities, and pydefect 0.10.1 for the correction"}, "notes": ["Charges from +1 to −1 were calculated, in a supercell of 48 atoms whose images lie 10.3 Å apart. There, at one mean-value k-point, away from Γ, VASP relaxed eight defect structures with PBEsol, and then, with r²SCAN, the best at each charge that the defect held. A relaxation stops, often at its first step in the second functional, once it is predicted to gain under 4 meV more in the first or 8 meV in the second, and that gain is counted. One that runs out of steps may have up to 50 meV left. The size correction (after Kumagai and Oba) uses a static permittivity of 21.", "Only the nearest neighbours are listed, so longer bonds may be left out."], "structure": {"cell": {"a": 5.971}, "sites": [["Ru", "4a", 0, 0, 0], ["Se", "8c", 0.3803, 0.3803, 0.3803]], "relaxed_in": "r²SCAN", "starting_structure": "a measured one from the Crystallography Open Database"}, "values": {"host_band_gap_eV": 1.26, "stable_charges": [0, -1], "transition_levels": [{"charges": "0/-1", "above_valence_band_eV": 0.49, "below_conduction_band_eV": 0.77}]}, "ground_state": {"method": "r²SCAN", "program": "our DFT code", "energy_above_hull_meV_per_atom": 0, "magnetic_order": "none"}, "notes_on_the_results": {"notes": ["VASP then ran HSE06 on two of the defect's structures and on the perfect cell, with the atoms held. Those are the states that were stable in r²SCAN or might become so, and the hybrid hasn't tested any other charge. The valence-band top is the perfect cell's highest level, moved by r²SCAN's step from its k-point to the true top, and the gap of 1.3 eV is HSE06's by our DFT code.", "As the Fermi level rises through the gap, the defect's charge goes from 0 to −1. (0/−1) lies 0.49 eV above the valence-band top and 0.77 eV below the conduction-band bottom. No positive state was found to be stable in the gap.", "Counting from the valence-band top, the study from r²SCAN's energies, in the same gap, has (0/−1) shallow, about 0.036 eV from the valence-band top by a hydrogen-like model.", "At a charge of −1, it has 1 Se at 2.45 Å and 3 Ru at 2.48 Å, where Se had 1 Se at 2.48 Å and 3 Ru at 2.49 Å. At a charge of 0, with one unpaired electron and 79% of the atoms' spin on one Ru, it has 3 Ru at 2.45 to 2.51 Å and 1 Se at 2.45 Å, where Se had 1 Se at 2.48 Å and 3 Ru at 2.49 Å.", "The remaining notes are on the crystal's structure and ground state.", "At its size, the gap in r²SCAN is typically 20 to 40% too narrow, by our tests, and can be under half the real one."], "on_the_method": {"known_error": "Only two deep acceptors' levels were checked, which were 0.06 and 0.13 eV deeper than measured."}}, "run_times": {"this_property": ["Our DFT code, r²SCAN single point (12 atoms, 54 k-points): 4 s on 4 vCPUs (AMD EPYC).", "Our DFT code, HSE06 single point (12 atoms, 5×5×5 k-mesh): 40 s on 16 vCPUs (Intel Xeon).", "Our DFT code, r²SCAN single point with band energies (12 atoms, 5×5×5 k-mesh, bands at 4 k-points): 4 s on 4 vCPUs (AMD EPYC).", "Our DFT code, r²SCAN DFPT Γ-point phonons, permittivity and Born charges with their ground state (12 atoms, 108 k-points, further k-points of its own for the field's response): 57 s on 16 vCPUs (AMD EPYC).", "pydefect, finite-size charge corrections, 9 runs: 1 to 2 s each on 4 vCPUs (AMD EPYC), summing to 10 s.", "Its runs, timed or not, include those on the perfect crystal, and the semilocal search for the defect's structures."]}}